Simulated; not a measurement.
{"formula": "InAl4Sb5", "space_group": "Imm2", "property": "self-trapping of a carrier as a small polaron", "of": {"carrier": "hole"}, "method": {"name": "r²SCAN+rVV10 supercell at one k-point, searched from several distortions in PBEsol, with the carrier's self-interaction avoided by taking its energy from an orbital of the distorted, neutral cell and its forces from a run with a twentieth of it", "program": "VASP 6.6.1, with our DFT code for the permittivities", "known_error": "In 34 cases in oxides and halides, of which only three were free holes, it agreed with measurement on whether a carrier traps itself."}, "notes": ["A starting distortion around a single atom was calculated for Sb, and for no other element.", "Only a few of the crystal's bonds and sites were distorted, so a trap elsewhere isn't ruled out.", "The values leave out spin–orbit coupling.", "The remaining notes are on the crystal's structure and ground state.", "The gap in r²SCAN+rVV10 is typically 20 to 30% too narrow, by our tests.", "With spin–orbit coupling a gap in r²SCAN+rVV10 is usually too narrow, so it needn't be nearer the real one than the gap without."], "structure": {"cell": {"a": 4.401, "b": 22.021, "c": 6.23}, "sites": [["In", "2a", 0, 0, 0], ["Al", "4d", 0, 0.2021, 0.0005], ["Al", "4d", 0, 0.3975, 0.9989], ["Sb", "2b", 0, 0.5, 0.2244], ["Sb", "4d", 0, 0.1053, 0.2564], ["Sb", "4d", 0, 0.3, 0.2548]], "relaxed_in": "r²SCAN+rVV10", "starting_structure": "a calculated one, made by putting other elements into a structure from the Materials Project or the Crystallography Open Database and relaxing it with the learned potential PET-OMat"}, "values": {"trapping_energy_eV": 0.0}, "ground_state": {"method": "r²SCAN+rVV10", "program": "our DFT code", "energy_above_hull_meV_per_atom": 3, "magnetic_order": "none"}, "notes_on_the_results": {"notes": ["The supercell has 50 atoms, and its images lie 10.8 Å apart. In that cell, at one mean-value k-point, away from Γ, VASP relaxed three starting distortions with PBEsol, in which none bound the hole, and then the likeliest of them with r²SCAN+rVV10. In r²SCAN+rVV10, at that k-point, the undistorted cell's highest filled orbital is 82% on Sb, 10% on Al and 8% on In, counting only what lies within spheres about the atoms.", "No self-trapped hole was found. From the likeliest starting structure it spread too far to count as localised in both functionals, even when the forces that it exerts on the atoms were artificially increased. So the trapping energy is given as 0. A large polaron, wider than the cell, isn't ruled out."]}, "run_times": {"this_property": ["Our DFT code, r²SCAN single point, 2 runs (10 atoms): 10 s (25 k-points) and 25 s (120 k-points) on 4 vCPUs (Intel Xeon).", "Our DFT code, r²SCAN single point with band energies, 4 runs (10 atoms, 25 k-points): from 6 s (bands at 7 k-points) to 62 s (bands at 63 k-points) on 4 vCPUs, summing to 1.7 min.", "Our DFT code, r²SCAN DFPT Γ-point phonons, permittivity and Born charges with their ground state (10 atoms, 80 k-points, 280-point k-mesh for the density and further k-points of its own for the field's response): 2.2 min on 16 vCPUs (AMD EPYC).", "pydefect, finite-size charge corrections: 2 s on 4 vCPUs (AMD EPYC)."]}}